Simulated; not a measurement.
{"formula": "Ba3Zr2TiO9", "space_group": "P-3m1", "property": "Seebeck coefficient against doping and temperature", "of": {"carriers": "holes"}, "method": {"name": "Boltzmann equation at a constant relaxation time, on HSE06's bands with spin–orbit coupling, as our own script fitted them to its levels and r²SCAN's", "program": "The DFT code and BoltzTraP2 26.3.1", "known_error": "In our only tests with gaps over 1 eV in r²SCAN, on three oxides and TiCoSb, whose gaps reach 2.2 eV, it fell short of all 14 measured coefficients, typically by a third."}, "notes": ["BoltzTraP2 interpolated the bands from 216 k-points that symmetry leaves distinct, and misses further points near the edges by about 2 meV.", "Each mass is that of one parabolic band with as many holes and the same conductivity or Seebeck coefficient.", "The values without an axis are for grains of all orientations side by side.", "While one sign of carrier conducts, the coefficient depends on how the relaxation time changes with energy, and not on its length. The second set of values has scattering in proportion to the density of states, which in doped crystals missed measurements by more, nearly always falling short, and sometimes had the wrong sign.", "Doping only moves the Fermi level in the static crystal's bands, which is crude at 10²¹ per cm³. Phonon drag and polarons are left out, and whether the crystal can be so doped or so heated isn't calculated.", "The remaining notes are on the crystal's structure and ground state.", "In a wide-gap oxide of Ti, V, Nb, Ta, Mo or W, the gap in r²SCAN is typically 0 to 15% below the measured edge of absorption, by our tests."], "caution": "Some of these results are doubtful; see the notes after them.", "structure": {"cell": {"a": 5.841, "c": 7.16}, "sites": [["Ba", "1a", 0, 0, 0], ["Ba", "2d", "1/3", "2/3", 0.3361], ["Zr", "2d", "1/3", "2/3", 0.8273], ["Ti", "1b", 0, 0, 0.5], ["O", "3e", 0.5, 0, 0], ["O", "6i", 0.1612, 0.8388, 0.6597]], "relaxed_in": "r²SCAN", "starting_structure": "a calculated one from the Alexandria database"}, "values": {"net_doping_per_cm3": [1e+18, 1e+19, 1e+20, 1e+21], "seebeck_coefficient_microvolt_per_K": {"300 K": [735, 537, 341, 156], "600 K": [806, 608, 410, 213], "900 K": [842, 644, 446, 248]}, "seebeck_coefficient_with_scattering_by_density_of_states_microvolt_per_K": {"300 K": [668, 471, 280, 130], "600 K": [776, 578, 381, 193], "900 K": [818, 620, 422, 227]}, "seebeck_coefficient_by_axis_microvolt_per_K": {"a": {"300 K": [736, 538, 342, 157], "600 K": [808, 610, 412, 216], "900 K": [846, 647, 449, 252]}, "c": {"300 K": [733, 535, 339, 155], "600 K": [802, 604, 406, 208], "900 K": [835, 636, 438, 240]}}, "conductivity_over_relaxation_time_1e18_per_ohm_m_s": {"300 K": [0.015, 0.15, 1.5, 14], "600 K": [0.014, 0.14, 1.3, 13], "900 K": [0.012, 0.12, 1.2, 12]}, "conductivity_over_relaxation_time_by_axis_1e18_per_ohm_m_s": {"a": {"300 K": [0.015, 0.15, 1.5, 14], "600 K": [0.014, 0.14, 1.4, 13], "900 K": [0.013, 0.13, 1.3, 13]}, "c": {"300 K": [0.014, 0.14, 1.4, 14], "600 K": [0.013, 0.13, 1.3, 13], "900 K": [0.012, 0.12, 1.2, 11]}}, "fermi_level_below_the_valence_band_top_eV": {"300 K": [-0.15, -0.09, -0.03, 0.05], "600 K": [-0.36, -0.24, -0.12, 0.01], "900 K": [-0.59, -0.41, -0.23, -0.04]}, "conductivity_mass_in_electron_masses": {"300 K": [1.9, 1.9, 1.9, 2.0], "600 K": [2.1, 2.1, 2.1, 2.1], "900 K": [2.3, 2.3, 2.3, 2.3]}, "seebeck_mass_in_electron_masses": {"300 K": [6.5, 6.5, 6.5, 6.5], "600 K": [5.6, 5.6, 5.6, 5.4], "900 K": [5.0, 5.0, 5.0, 4.8]}, "highest_power_factor_over_relaxation_time_1e10_W_per_m_K2_s": {"300 K": 35, "600 K": 60, "900 K": 75}, "doping_at_that_power_factor_per_cm3": {"300 K": 1e+21, "600 K": 1e+21, "900 K": 1e+21}, "seebeck_coefficient_at_that_power_factor_microvolt_per_K": {"300 K": 156, "600 K": 213, "900 K": 248}, "gap_of_these_bands_eV": 4.03}, "ground_state": {"method": "r²SCAN", "program": "dft", "energy_above_hull_meV_per_atom": 3, "magnetic_order": "none"}, "notes_on_the_results": {"notes": ["The bands are r²SCAN's, corrected by a fit to HSE06's own levels at 36 k-points. Near the edges the fit misses a point that is left out of it by about 2 meV, on average.", "The bands have a gap of 4.03 eV, against a gap of 2.98 eV in r²SCAN with spin–orbit coupling.", "Within 0.3 eV of their top, the valence bands have maxima at A (one valley, shared by 2 bands) and at A (one valley, 0.02 eV lower). Valleys with a barrier of under 15 meV between them count as one.", "The highest power factor is sought among the dopings of 10¹⁷ to 10²¹ per cm³ that give the coefficient the carriers' own sign, and leave the Fermi level within 0.5 eV of the gap. At 300, 600 and 900 K it is still rising at one of those limits."]}, "run_times": {"this_property": ["r²SCAN+SOC single point with band energies, 6 runs (15 atoms, 4×4×4 k-mesh): from 10 s (bands at 6 k-points) to 33 s (bands at 91 k-points) on 16 vCPUs (AMD EPYC), summing to 2.0 min.", "Gaussian-process model of a hybrid's correction to the bands, 3 runs: 2 s each on 4 vCPUs (AMD EPYC), summing to 6 s.", "HSE06+SOC single point with band energies, 2 runs (15 atoms, 18 k-points, light settings): 94 s (bands at 12 k-points) and 2.8 min (bands at 18 k-points) on 16 vCPUs (AMD EPYC).", "BoltzTraP2, band interpolation and Boltzmann transport (15 atoms, 15 bands, 216 irreducible k-points): 9 s on 4 vCPUs (AMD EPYC).", "BoltzTraP2, band interpolation and search for valleys (15 atoms, 15 bands, 216 irreducible k-points): 4 s on 4 vCPUs (AMD EPYC).", "Together these used 1.7 vCPU-hours."]}}